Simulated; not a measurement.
{"formula": "Fe2Rh3Pt4", "space_group": "C2/m", "property": "magnetic ground state among collinear orders", "method": {"name": "r²SCAN", "program": "dft", "known_error": "On metals of V to Ni other than oxides and halides in our tests, it told rightly whether a magnet has a net moment or is an antiferromagnet in 82 of 96, made strong magnets' net moments 14% too large on average, and gave moments to 13 of 22 that have no magnetic order. Its competing phases and elements may have used any of our builds. Put on one zero, their energies agreed within 0.13 meV per atom in nine of ten, but about one magnetic run in fifty ended in another state."}, "notes": ["The moments are spins alone, and a site's is that within a sphere whose radius is about 0.4 of its atom's shortest bond.", "A label such as Rh1 counts that element's sites, in the structure's order.", "The values with spin–orbit coupling rest on a further run, with no atom moved and the spins started along c. All the others leave it out.", "r²SCAN puts the magnetic metals Cr, Fe and Co too low in energy beside many of their compounds, so one that has been made can seem unstable, most of all where that element is among its competing phases.", "Plain r²SCAN's moments in the antiferromagnetic metals that we tested were about right where the measured ones are large, but 1 to 2 μB too high where those are about 2 μB or less. Plain r²SCAN also gives moments, small or large, to many metals that have no magnetic order.", "The magnetic orders were compared without spin–orbit coupling, which is strong on Rh, and can change which is lowest."], "caution": "Some of these results are doubtful; see the notes after them.", "structure": {"cell": {"a": 8.606, "b": 3.86, "c": 8.144, "beta": 108.69}, "sites": [["Fe", "4i", 0.3328, 0, 0.7754], ["Rh", "2a", 0, 0, 0], ["Rh", "4i", 0.3324, 0, 0.4494], ["Pt", "4i", 0.0003, 0, 0.6701], ["Pt", "4i", 0.3336, 0, 0.1092]], "relaxed_in": "r²SCAN", "starting_structure": "a calculated one from the Alexandria database"}, "values": {"magnetic_order": "antiferromagnetic", "kind_of_order_is_decided_in_this_method": true, "net_moment_μB_per_formula_unit": 0.0, "site_moments_μB": {"Fe": [3.44, -3.44], "Rh1": [0.85, -0.85], "Rh2": [0.07, -0.07], "Pt1": [0.24, -0.24], "Pt2": [0.36, -0.36]}, "with_spin_orbit": {"sizes_of_spin_moments_μB": {"Fe": 3.43, "Rh": {"from": 0.07, "to": 0.76}, "Pt": 0.27}}, "without_it_on_the_same_k_points": {"sizes_of_spin_moments_μB": {"Fe": 3.44, "Rh": {"from": 0.07, "to": 0.85}, "Pt": {"from": 0.24, "to": 0.35}}}, "list_of_orders": [{"order": "the ground state's order (spins opposed in none of the Fe–Fe pairs at 3.85 Å, all at 4.69 Å and none at 4.72 Å)", "energy_meV_per_magnetic_atom": -3.9}, {"order": "parallel spins", "energy_meV_per_magnetic_atom": 0}, {"order": "spins opposed in none of the Fe–Fe pairs at 3.85 Å, none at 4.69 Å and all at 4.72 Å", "energy_meV_per_magnetic_atom": 28}, {"order": "spins opposed in 1/6 of the Fe–Fe pairs at 3.85 Å, half at 4.69 Å and half at 4.72 Å", "energy_meV_per_magnetic_atom": 36}, {"order": "spins opposed in all of the Fe–Fe pairs at 3.85 Å, half at 4.69 Å and half at 4.72 Å", "energy_meV_per_magnetic_atom": 101}]}, "ground_state": {"method": "r²SCAN", "program": "dft", "energy_above_hull_meV_per_atom": 49}, "notes_on_the_results": {"notes": ["By their coarse meshes of k-points, the list's energies can be several meV off.", "Spins are parallel out to 3.86 Å, and opposed in all of the Fe–Fe pairs at 4.67 Å and in none at 4.72 Å. The spins form (001) layers 3.5 to 4.2 Å apart, two up and two down.", "This is the lowest state found from 15 collinear starts. The list's distances and energies, per Fe, are from rougher runs with fewer k-points, on the structure relaxed from parallel spins. With the two compared states relaxed and with the full k-points, this state lies 6.1 meV per Fe below parallel spins. The list leaves out further states, from +59 up."]}}